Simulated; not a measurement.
{"formula": "NaLiTlF5", "space_group": "C2/c", "property": "relaxed structure and formation energy", "method": {"name": "r²SCAN", "program": "our DFT code", "known_error": "On oxides and halides in our tests, it missed measured formation enthalpies by 0.07 eV per atom and volumes by 1% on average. Its competing phases and elements may have used any of our builds. Put on one zero, their energies agreed within 0.13 meV per atom in nine of ten, but about one magnetic run in fifty ended in another state."}, "notes": ["A learned potential took the relaxation's first steps, and DFT finished it. No distortion of lower symmetry was looked for, except any that an order of spins or orbitals brings, so the crystal may be unstable against one.", "The values with spin–orbit coupling rest on a further run, with no atom moved. All the others leave it out. In our tests on six compounds, our DFT code and VASP differed by 0.01 eV per atom on average in the coupling's effect on the formation energy.", "The hull is built from a list of measured and predicted phases of these elements, in the same method. Most of those were relaxed by a learned potential and then loosely by DFT, which in a few left the potential's cell as it was.", "Without spin–orbit coupling, which lowers free atoms of Tl, Pb, Bi and Po, the cohesive energy is too high.", "A label such as F1 counts that element's sites, in the structure's order.", "The formation energy is relative to bcc Na, bcc Li, hcp Tl and F₂ molecules.", "Our list of phases has no other structure of this formula, so none was compared.", "The gap of a halide in r²SCAN is typically 25 to 35% too narrow, by our tests."], "values": {"formation_energy_eV_per_atom": -2.531, "energy_above_hull_meV_per_atom": 44, "cohesive_energy_eV_per_atom": 3.67, "band_gap_eV": 3.87, "gap_is_direct": false, "least_direct_gap_eV": 3.94, "density_g_per_cm3": 4.76, "volume_Å3_per_atom": 14.35, "magnetic_order": "none", "formation_energy_with_spin_orbit_eV_per_atom": -2.515, "band_gap_with_spin_orbit_eV": 3.86, "least_direct_gap_with_spin_orbit_eV": 3.92, "dimensions_of_bonding": 3, "is_polar": false, "nearest_neighbours_Å": {"Li–F": 1.85, "Tl–F": 2.15, "Na–F": 2.3}, "neighbours": {"Na": "5 F (2 at 2.30, 1 at 2.31 and 2 at 2.38 Å)", "Li": "4 F (2 at 1.85 and 2 at 1.86 Å) [LiF₄ tetrahedron, angles 100 to 116°]", "Tl": "6 F (4 at 2.15 and 2 at 2.22 Å) [TlF₆ octahedron, angles 83 to 97°]", "F1": "2 Tl at 2.22 Å and 1 Na at 2.31 Å", "F2": "1 Li at 1.85 Å, 1 Tl at 2.15 Å and 1 Na at 2.30 Å", "F3": "1 Li at 1.86 Å, 1 Tl at 2.15 Å and 1 Na at 2.38 Å"}, "shortest_distances_of_other_pairs_Å": {"Na–Li": 3.1, "Na–Tl": 3.46, "Li–Tl": 3.53, "Tl–Tl": 3.91}, "lowest_mixture_of_other_formulas": [{"formula": "NaTlF4", "space_group": "P4/mmm", "share_of_atoms": 0.75, "formation_energy_eV_per_atom": -2.377, "structure_is_by_analogy": true}, {"formula": "LiF", "space_group": "Fm-3m", "share_of_atoms": 0.25, "formation_energy_eV_per_atom": -3.171, "structure_is_from": "the Materials Project"}], "energy_above_that_mixture_meV_per_atom": 44}, "structure": {"cell": {"a": 6.752, "b": 9.407, "c": 7.82, "beta": 112.34}, "sites": [["Na", "4e", 0, 0.3573, 0.25], ["Li", "4e", 0, 0.687, 0.25], ["Tl", "4a", 0, 0, 0], ["F", "4e", 0, 0.1119, 0.25], ["F", "8f", 0.1394, 0.1899, 0.6495], ["F", "8f", 0.1709, 0.4401, 0.926]], "relaxed_in": "r²SCAN", "before_relaxation": {"source": "a calculated one from the Alexandria database", "space_group": "C2/c", "cell": {"a": 6.864, "b": 9.605, "c": 7.999, "beta": 112.56}, "sites": [["Na", "4e", 0, 0.3549, 0.25], ["Li", "4e", 0, 0.6874, 0.25], ["Tl", "4a", 0, 0, 0], ["F", "4e", 0, 0.1096, 0.25], ["F", "8f", 0.137, 0.1898, 0.6462], ["F", "8f", 0.1714, 0.4413, 0.9245]]}}, "notes_on_the_results": {"notes": ["Through its 5 F, Na shares edges with 1 Li and 2 Tl, and corners with 2 Li and 2 Tl. Through its 4 F, Li shares an edge with 1 Na, and corners with 2 Na and 4 Tl. Through its 6 F, Tl shares edges with 2 Na, and corners with 2 Na, 4 Li and 2 Tl (Tl–F–Tl 123°).", "No moments survive from a start with parallel spins.", "The band gap is indirect, from the zone-boundary point k = (0.5, 0.5, 0) to Γ. The least direct gap lies at Γ. Here k is in the reciprocal axes of the conventional cell."]}, "run_times": {"relaxation_and_ground_state": ["The learned potential PET-MAD, first guess at the structure, which DFT may not use (16 atoms): 13 s on 4 vCPUs (AMD EPYC).", "Our DFT code, r²SCAN single point, 2 runs (16 atoms): 10 s (30 k-points) and 14 s (45 k-points, spin-polarised) on 4 vCPUs (Intel Xeon).", "Our DFT code, r²SCAN single point (16 atoms, 160 k-points): 3 s on 16 vCPUs (AMD EPYC).", "Our DFT code, r²SCAN relaxation (16 atoms, 45 k-points, 6 steps): 11 s on 16 vCPUs (Intel Xeon).", "Our DFT code, r²SCAN single point with band energies (16 atoms, 45 k-points, bands at 109 k-points): 8 s on 16 vCPUs (AMD EPYC).", "Our DFT code, r²SCAN single point with band energies (16 atoms, 45 k-points, bands at 31 k-points): 13 s on 4 vCPUs (AMD EPYC).", "Our DFT code, r²SCAN+SOC single point with band energies (16 atoms, 30 k-points, bands at 11 k-points): 11 s on 16 vCPUs (Intel Xeon).", "Together these used 12 vCPU-minutes."]}}